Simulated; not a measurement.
{"formula": "Ag2BiSbSe4", "space_group": "Imma", "property": "point defect", "of": {"defect": "Bi on Ag's site", "site": ["Ag", "4a", 0, 0, 0]}, "method": {"name": "r²SCAN supercell at one k-point, searched from several starting structures in PBEsol, corrected for its size, and set against HSE06's band edges", "program": "VASP 6.6.1, with our DFT code for the band edges and the permittivity, and pydefect 0.10.1 for the correction"}, "notes": ["Only the nearest neighbours are listed, so longer bonds may be left out.", "The remaining notes are on the crystal's structure and ground state.", "r²SCAN puts Cu's and Ag's filled d levels too high, so such a compound's gap is typically 0.6 to 1.1 eV too narrow, and can close."], "caution": "Some of these results are doubtful; see the notes after them.", "values": {"host_band_gap_eV": 0.66, "stable_charges": [2, 1, 0], "further_charges_may_be_stable": true, "transition_levels": [{"charges": "+2/+1", "above_valence_band_eV": 0.66, "below_conduction_band_eV": 0.0, "kind": "shallow donor"}, {"charges": "+1/0", "above_valence_band_eV": 0.66, "below_conduction_band_eV": 0.0, "kind": "shallow donor"}], "formation_energy_with_fermi_level_at_valence_band_top_eV": {"+2": 0.11, "+1": 0.76, "0": 1.42}, "formation_energy_with_fermi_level_in_mid_gap_eV": 0.77, "growth_for_these_energies": {"favours_the_defect": "most", "chemical_potentials_from_elements_at_0_K_eV": {"Bi": -0.45, "Ag": 0.0}, "in_equilibrium_with": ["the phases into which the crystal would decompose, in its place", "elemental Ag", "solid AgBiSe₂ from the Materials Project", "solid Bi₂Se₃ from the Materials Project"]}, "opposite_growth": {"chemical_potentials_from_elements_at_0_K_eV": {"Bi": -1.02, "Ag": -0.18}, "in_equilibrium_with": ["the phases into which the crystal would decompose, in its place", "solid AgBiSe₂ from the Materials Project", "solid AgSbSe₂ (structure by analogy)", "solid AgSe₂ (structure by analogy)", "solid Ag₅SbSe₄ (structure by analogy)"], "adds_to_formation_energy_eV": 0.4}}, "structure": {"cell": {"a": 8.181, "b": 8.224, "c": 11.604}, "sites": [["Ag", "4a", 0, 0, 0], ["Ag", "4c", 0.25, 0.25, 0.25], ["Bi", "4b", 0, 0, 0.5], ["Sb", "4d", 0.25, 0.25, 0.75], ["Se", "8h", 0, 0.0015, 0.246], ["Se", "8i", 0.2419, 0.25, 0.0007]], "relaxed_in": "r²SCAN", "starting_structure": "a calculated one from the Alexandria database"}, "ground_state": {"method": "r²SCAN", "program": "our DFT code", "energy_above_hull_meV_per_atom": 18, "magnetic_order": "none"}, "notes_on_the_results": {"notes": ["Charges from +4 to +2 were calculated, in a supercell of 64 atoms whose images lie 11.6 Å apart. There, at one mean-value k-point, away from Γ, VASP relaxed ten defect structures with PBEsol, and then, with r²SCAN, the best at each charge that the defect held. A relaxation stops, often at its first step in the second functional, once it is predicted to gain under 4 meV more in the first or 8 meV in the second, and that gain is counted. One that runs out of steps may have up to 50 meV left. The size correction (after Kumagai and Oba) uses a static permittivity of 80 to over 200 by axis. Of two sites it is on the one that is lowest at a charge of +4, by 0.34 eV in PBEsol. Its other charges were started only there, and on another site its levels may differ.", "Aligned by the mean electrostatic potential, HSE06's valence-band top lies 0.22 eV below r²SCAN's, and its conduction-band bottom 0.07 eV above r²SCAN's, whose gap is 0.37 eV with the supercell's settings. These values leave out spin–orbit coupling, which narrows the ground state's gap by 0.08 eV. Unless it is said below, a deep level stays put while those edges move, so its depth changes by that edge's shift.", "The level (+2/+1) is shallow: no supercell had that charge, and a hydrogen-like model with a calculated band mass of 0.22 free-electron masses binds it by under 0.01 eV. The level (+1/0) is shallow: no supercell had that charge, and a hydrogen-like model with a calculated band mass of 0.22 free-electron masses binds it by under 0.01 eV.", "At a charge of +2, it has 6 Se at 2.89 Å, where Ag had 6 Se at 2.85 Å.", "These energies put the crystal 18 meV per atom above its competing phases of other formulas, which is within the functional's error, so it is taken as level with them, which narrows the chemical potentials' range or fixes them.", "No run was made at a charge of +1 and 0, so a deeper state there isn't ruled out. No run was made at a negative charge, since the search stops where PBEsol shows no level of the defect's own for more electrons, so such a state isn't ruled out."], "on_the_method": {"known_error": "This sort of defect wasn't checked systematically, but donors' levels deeper than 0.1 eV were 0.4 eV from measured ones on average, and anion vacancies' 0.6 eV; formation energies were 0.5 eV off for Schottky and Frenkel pairs, nearly all in halides, and a like calculation of neutral oxygen vacancies was 0.8 eV off."}}, "run_times": {"this_property": ["Our DFT code, HSE06 single point with band energies (16 atoms, 48 k-points, bands at 9 k-points): 6.2 min on 16 vCPUs (Intel Xeon).", "Our DFT code, HSE06 single point (16 atoms, 48 k-points): 3.6 min on 16 vCPUs (Intel Xeon).", "Our DFT code, r²SCAN single point with band energies (16 atoms, 48 k-points, bands at 4 k-points): 32 s on 4 vCPUs (Intel Xeon).", "Our DFT code, r²SCAN DFPT Γ-point phonons, permittivity and Born charges with their ground state (16 atoms, 72 k-points, 7×7×7 k-mesh for the density and further k-points of its own for the field's response): 9.0 min on 16 vCPUs (Intel Xeon).", "Our DFT code, r²SCAN DFPT Γ-point phonons with their ground state (16 atoms, 6×6×6 k-mesh): 6.0 min on 16 vCPUs (Intel Xeon).", "pydefect, finite-size charge corrections, 12 runs: 2 to 4 s each on 4 vCPUs (AMD EPYC), summing to 32 s.", "Its runs, timed or not, include those on the perfect crystal, and any on an element, but not those behind its hull of competing phases."]}}